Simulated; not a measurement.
{"formula": "Fr2RbCrF6", "space_group": "Fm-3m", "property": "electric field gradients and quadrupole couplings", "method": {"name": "r²SCAN+U (U = 1 eV on Cr)", "program": "dft", "known_error": "In our tests on 74 crystals, none a known magnet or with a U, 83 quadrupole couplings lay typically 10% from the measured ones, but small ones can be far off, and in four salts with nearly degenerate d orbitals Fe's Mössbauer splittings were mostly 1.6 to 3 times too large."}, "notes": ["The gradients are for atoms at rest. Vzz is the tensor's principal value of largest size.", "The gradients are those of the magnetic state, whose order, uneven filling of the orbitals or slight distortion can give a site a gradient or an asymmetry that the structure's symmetry forbids. Where it makes a site's atoms differ, the largest is given.", "The values leave out spin–orbit coupling.", "The remaining notes are on the crystal's structure and ground state.", "Nearly all the compounds of Fr from which the hull is built are copies of like elements' compounds, so a missing competing phase is likelier than usual.", "In our tests on five chlorides and bromides, the gap in r²SCAN with a U was up to 1.5 eV too narrow. We have tested no fluoride, whose gap may be several eV too narrow.", "r²SCAN+U can choose the wrong magnetic order, or give one to a crystal that really has none."], "caution": "The crystal's structure or ground state is in some doubt; see the notes after the results.", "structure": {"cell": {"a": 9.26}, "sites": [["Fr", "8c", 0.25, 0.25, 0.25], ["Rb", "4a", 0, 0, 0], ["Cr", "4b", 0.5, 0.5, 0.5], ["F", "24e", 0.2922, 0, 0]], "relaxed_in": "r²SCAN+U (U = 1 eV on Cr)", "starting_structure": "a guess, made by putting other elements into another crystal's structure, with its cell estimated from like compounds, by learned potentials and a fit to DFT's volumes"}, "values": {"sites": {"Fr": {"Vzz_1e21_V_per_m2": 0.0}, "Rb": {"Vzz_1e21_V_per_m2": 0.0}, "Cr": {"Vzz_1e21_V_per_m2": 0.0}, "F": {"Vzz_1e21_V_per_m2": 7.25, "asymmetry": 0.0, "Vzz_axis": "along ⟨100⟩ (towards a neighbouring Cr)"}}}, "ground_state": {"method": "r²SCAN+U", "program": "dft", "energy_above_hull_meV_per_atom": 0, "magnetic_order": "ferromagnetic", "kind_of_order_is_decided_in_this_method": false}, "notes_on_the_results": {"notes": ["Among the atoms of F, Vzz lies along 3 different directions.", "By Löwdin's projections, F's p orbital along the axis of Vzz holds 1.84 electrons, and the two across it 1.95 each on average. These counts move charge from anions to cations, so they compare only between sites with like neighbours, and to about 0.03 electron. In our tests an imbalance of under 0.2 electron followed the gradient poorly.", "The remaining notes are on the crystal's structure and ground state.", "The magnetic order is undecided, since the lowest states are too close to rank with confidence."]}, "run_times": {"this_property": ["r²SCAN+U single point with electric field gradients (10 atoms, 6×6×6 k-mesh, spin-polarised): 28 s on 4 vCPUs (Intel Xeon).", "r²SCAN+U single point (10 atoms, 6×6×6 k-mesh, spin-polarised): 30 s on 4 vCPUs (Intel Xeon).", "Together these used 3.9 vCPU-minutes."]}}